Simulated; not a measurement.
{"formula": "BaZnSbF", "space_group": "P4/nmm", "property": "relaxed structure and formation energy", "method": {"name": "r²SCAN", "program": "dft", "known_error": "On compounds other than oxides and halides in our tests, it missed measured formation enthalpies by 0.06 eV per atom and volumes by 1.6% on average. Its competing phases and elements may have used one too. Put on one zero, their energies agreed within 0.13 meV per atom in nine of ten, but about one magnetic run in fifty ended in another state."}, "notes": ["A learned potential took the relaxation's first steps, and DFT finished it. No distortion of lower symmetry was looked for, except any that an order of spins or orbitals brings, so the crystal may be unstable against one.", "The values with spin–orbit coupling rest on a further run, with no atom moved. All the others leave it out.", "The hull is built from a list of measured and predicted phases of these elements, in the same method. Most of those were relaxed by a learned potential and then loosely by DFT, which in a few left the potential's cell as it was.", "The formation energy is relative to bcc Ba, hcp Zn, rhombohedral Sb and F₂ molecules.", "Our list of phases has no other structure of this formula, so none was compared."], "caution": "Some of these results are doubtful; see the notes after them.", "structure": {"origin_choice": 2, "cell": {"a": 4.445, "c": 9.798}, "sites": [["Ba", "2c", 0.25, 0.25, 0.351], ["Zn", "2a", 0.75, 0.25, 0], ["Sb", "2c", 0.25, 0.25, 0.8349], ["F", "2b", 0.75, 0.25, 0.5]], "relaxed_in": "r²SCAN", "before_relaxation": {"source": "a measured one from the Crystallography Open Database", "space_group": "P4/nmm", "origin_choice": 2, "cell": {"a": 4.438, "c": 9.779}, "sites": [["Ba", "2c", 0.25, 0.25, 0.3508], ["Zn", "2a", 0.75, 0.25, 0], ["Sb", "2c", 0.25, 0.25, 0.834], ["F", "2b", 0.75, 0.25, 0.5]]}}, "values": {"formation_energy_eV_per_atom": -2.011, "energy_above_hull_meV_per_atom": 0, "cohesive_energy_eV_per_atom": 3.74, "band_gap_eV": 0.0, "states_at_fermi_level_per_eV_per_atom": 0.07, "unenhanced_sommerfeld_coefficient_mJ_per_K2_per_mol_of_atoms": 0.16, "density_g_per_cm3": 5.89, "volume_Å3_per_atom": 24.2, "magnetic_order": "none", "formation_energy_with_spin_orbit_eV_per_atom": -2.011, "band_gap_with_spin_orbit_eV": 0.0, "states_at_fermi_level_with_spin_orbit_per_eV_per_atom": 0.06, "dimensions_of_bonding": 3, "is_polar": false, "nearest_neighbours_Å": {"Ba–F": 2.66, "Zn–Sb": 2.75}, "neighbours": {"Ba": "4 F at 2.66 Å and 4 Sb at 3.63 Å", "Zn": "4 Sb at 2.75 Å and 4 Zn at 3.14 Å", "Sb": "4 Zn at 2.75 Å and 4 Ba at 3.63 Å", "F": "4 Ba at 2.66 Å [FBa₄ tetrahedron]"}, "lowest_mixture_of_other_formulas": [{"formula": "BaZn2Sb2", "space_group": "Pnma", "share_of_atoms": 0.625, "formation_energy_eV_per_atom": -0.673, "structure_is_from": "the Materials Project"}, {"formula": "BaF2", "space_group": "Fm-3m", "share_of_atoms": 0.375, "formation_energy_eV_per_atom": -4.183, "structure_is_from": "the Materials Project"}], "energy_above_that_mixture_meV_per_atom": -21}, "measured": ["Measured at 293 K: a = 4.438 Å and c = 9.779 Å (Kabbour et al., Journal of Materials Chemistry, 2005; COD 7203813). The relaxed volume is 0.5% larger. In the measured cell, the relaxed fractional coordinates put every atom within 0.01 Å of its measured place.", "Measured: volume 24.08 Å³/atom (293 K, diffraction)."], "notes_on_the_results": {"notes": ["The states at the Fermi level are averaged over about 0.1 eV. Its bands overlap so little that this average may be what gives it most of them, so they and the Sommerfeld coefficient are only rough.", "Through its 4 F, Ba shares edges with 4 Ba, and corners with 4 Ba (Ba–F–Ba 113°). That count leaves out Zn and Sb.", "The relaxed crystal is itself among the listed phases, and the Materials Project or the COD lists a sample in its space group.", "No moments survive from a start with parallel spins.", "It has no gap, as the valence and conduction bands overlap, by at least 0.05 eV.", "With spin–orbit coupling it has no gap, as the valence and conduction bands touch. Without it there is none, as they overlap by at least 0.05 eV.", "Its bands, in r²SCAN, touch or overlap only slightly, and that functional can close a real gap."]}, "run_times": {"relaxation_and_ground_state": ["r²SCAN single point, 4 runs (8 atoms): from 9 s (192 k-points, light settings) to 16 s (486 k-points) on 4 vCPUs, summing to 49 s.", "r²SCAN relaxation (8 atoms, 196 k-points, 5 steps): 19 s on 4 vCPUs (AMD EPYC).", "r²SCAN single point with band energies, 2 runs (8 atoms, 256 k-points): 10 s (bands at 126 k-points) and 12 s (bands at 378 k-points) on 16 vCPUs (AMD EPYC).", "r²SCAN single point with band energies, 2 runs (8 atoms, 256 k-points): 13 s (bands at 6 k-points) and 14 s (bands at 21 k-points) on 4 vCPUs.", "r²SCAN single point with density of states (8 atoms, 147 k-points, 1,176-point k-mesh for the density of states): 12 s on 4 vCPUs (AMD EPYC).", "r²SCAN+SOC single point with density of states (8 atoms, 147 k-points, 1,176-point k-mesh for the density of states): 52 s on 16 vCPUs (AMD EPYC).", "r²SCAN+SOC single point with band energies, 2 runs (8 atoms, 147 k-points): 8 s (bands at 13 k-points) and 36 s (with a search for the band edges over many further k-points) on 16 vCPUs (AMD EPYC).", "Together these used 39 vCPU-minutes."]}}